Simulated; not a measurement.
{"formula": "ZnMn2Br6", "space_group": "C2/c", "property": "magnetic ground state among collinear orders", "method": {"name": "r²SCAN+U+rVV10 (U = 1.7 eV on Mn)", "program": "dft", "known_error": "On oxides and halides with a U in our tests, it told rightly whether a magnet has a net moment or is an antiferromagnet in 158 of 184, missed measured ordered moments by 0.3 μB on average, and gave an order to 10 of 11 that really have none. Its competing phases and elements may have used any of our builds. Put on one zero, their energies agreed within 0.13 meV per atom in nine of ten, but about one magnetic run in fifty ended in another state."}, "notes": ["The moments are spins alone, and a site's is that within a sphere whose radius is about 0.4 of its atom's shortest bond.", "In our tests on five chlorides and bromides, the gap in r²SCAN with a U was up to 1.5 eV too narrow."], "caution": "Some of these results are doubtful; see the notes after them.", "structure": {"cell": {"a": 15.673, "b": 12.014, "c": 6.591, "beta": 126.46}, "sites": [["Zn", "4e", 0, 0.1848, 0.25], ["Mn", "8f", 0.2324, 0.417, 0.4786], ["Br", "8f", 0.1307, 0.0809, 0.6356], ["Br", "8f", 0.121, 0.2471, 0.1602], ["Br", "8f", 0.132, 0.4169, 0.6721]], "relaxed_in": "r²SCAN+U+rVV10 (U = 1.7 eV on Mn)", "starting_structure": "a calculated one from the Alexandria database"}, "values": {"magnetic_order": "antiferromagnetic", "kind_of_order_is_decided_in_this_method": true, "net_moment_μB_per_formula_unit": 0.0, "site_moments_μB": {"Mn": [4.48, -4.48]}, "list_of_orders": [{"order": "the ground state's order (spins opposed in all of the Mn–Mn pairs at 3.85 Å, all at 4.04 Å and all at 6.01 Å)", "energy_meV_per_magnetic_atom": -3.5}, {"order": "spins opposed in all of the Mn–Mn pairs at 3.85 Å, none at 4.04 Å and none at 6.01 Å", "energy_meV_per_magnetic_atom": -3.3}, {"order": "spins opposed in all of the Mn–Mn pairs at 3.85 Å, all at 4.04 Å and none at 6.01 Å", "energy_meV_per_magnetic_atom": -3.2}, {"order": "spins opposed in all of the Mn–Mn pairs at 3.85 Å, none at 4.04 Å and all at 6.01 Å", "energy_meV_per_magnetic_atom": -3.1}, {"order": "parallel spins", "energy_meV_per_magnetic_atom": 0}]}, "ground_state": {"method": "r²SCAN+U+rVV10", "program": "dft", "energy_above_hull_meV_per_atom": 68}, "notes_on_the_results": {"notes": ["By their coarse meshes of k-points, the list's energies can be several meV off.", "The crystal's relaxation moved far from the starting structure.", "Spins are opposed in all of the Mn–Mn pairs at 3.85 Å and in all at 4.04 Å.", "This is the lowest state found from 15 collinear starts. The list's distances and energies, per Mn, are from rougher runs with fewer k-points, on the structure relaxed from parallel spins. With the full k-points, and relaxed only where that promised a gain, this state lies 3.4 meV per Mn below parallel spins. Relaxing this order promised next to no gain, so its structure is the one to which the parallel start relaxed. The list leaves out further states, from −2.1 up."]}}